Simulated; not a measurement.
{"formula": "FeCoB2", "space_group": "Pmn2_1", "property": "relaxed structure and formation energy", "method": {"name": "r²SCAN", "program": "dft", "known_error": "On magnetic metals in our tests, it missed measured formation enthalpies by 0.08 eV per atom and volumes by 2% on average. Its competing phases and elements may have used one too. Put on one zero, their energies agreed within 0.13 meV per atom in nine of ten, but about one magnetic run in fifty ended in another state."}, "notes": ["A learned potential took the relaxation's first steps, and DFT finished it. No distortion of lower symmetry was looked for, except any that an order of spins or orbitals brings, so the crystal may be unstable against one.", "The hull is built from a list of measured and predicted phases of these elements, in the same method. Most of those were relaxed by a learned potential and then loosely by DFT, which in a few left the potential's cell as it was.", "In our tests the cohesive energies of 22 transition metals missed by 0.4 eV per atom on average, and a compound carries its elements' errors in proportion.", "The states at the Fermi level are averaged over about 0.1 eV.", "A label such as B1 counts that element's sites, in the structure's order.", "r²SCAN puts the magnetic metals Cr, Fe and Co too low in energy beside many of their compounds, so one that has been made can seem unstable, most of all where that element is among its competing phases. In our tests, the formation energies of CoSb, Co₂P, Zr₂Co, HfCo₂, FeGe, FeSi and Cr₃Si lay about 0.1 to 0.2 eV per atom above measured ones, but those of Pt's alloys with Cr or Fe (CrPt₃, FePt, FePt₃ and Fe₃Pt) lay about as far below.", "r²SCAN can give a metal moments that are too large, or that the real one lacks, and can choose the wrong order."], "values": {"formation_energy_eV_per_atom": -0.242, "energy_above_hull_meV_per_atom": 34, "cohesive_energy_eV_per_atom": 5.69, "band_gap_eV": 0.0, "states_at_fermi_level_per_eV_per_atom": 0.45, "unenhanced_sommerfeld_coefficient_mJ_per_K2_per_mol_of_atoms": 1.07, "density_g_per_cm3": 7.23, "volume_Å3_per_atom": 7.83, "magnetic_order": "ferrimagnetic", "kind_of_order_is_decided_in_this_method": true, "net_moment_μB_per_formula_unit": 1.31, "dimensions_of_bonding": 3, "is_polar": true, "nearest_neighbours_Å": {"B–B": 1.8, "Co–B": 2.08, "Fe–B": 2.14}, "neighbours": {"Fe": "7 B at 2.14 to 2.17 Å, 4 Fe at 2.57 Å and 3 Co (2 at 2.61 and 1 at 2.79 Å)", "Co": "7 B at 2.08 to 2.11 Å, 4 Co at 2.60 Å and 3 Fe (2 at 2.61 and 1 at 2.79 Å)", "B1": "2 B at 1.80 Å (111° apart), 3 Co (2 at 2.08 and 1 at 2.10 Å) and 4 Fe (1 at 2.14, 2 at 2.15 and 1 at 2.17 Å)", "B2": "2 B at 1.80 Å (111° apart), 4 Co (2 at 2.09 and 2 at 2.11 Å) and 3 Fe (1 at 2.16 and 2 at 2.17 Å)"}, "lowest_mixture_of_other_formulas": [{"formula": "CoB", "space_group": "Pnma", "share_of_atoms": 0.5, "formation_energy_eV_per_atom": -0.287, "structure_is_from": "the Materials Project"}, {"formula": "FeB", "space_group": "Cmcm", "share_of_atoms": 0.5, "formation_energy_eV_per_atom": -0.265, "structure_is_from": "the Materials Project"}], "energy_above_that_mixture_meV_per_atom": 34}, "structure": {"cell": {"a": 2.967, "b": 5.339, "c": 3.953}, "sites": [["Fe", "2a", 0, 0.0652, 0], ["Co", "2a", 0, 0.5766, 0.253], ["B", "2a", 0, 0.2264, 0.4961], ["B", "2a", 0, 0.7045, 0.754]], "relaxed_in": "r²SCAN", "before_relaxation": {"source": "a calculated one from the Open Quantum Materials Database", "space_group": "Pmn2_1", "cell": {"a": 2.995, "b": 5.309, "c": 3.957}, "sites": [["Fe", "2a", 0, 0.0687, 0], ["Co", "2a", 0, 0.5755, 0.2518], ["B", "2a", 0, 0.223, 0.4962], ["B", "2a", 0, 0.71, 0.7544]]}}, "notes_on_the_results": {"notes": ["The formation energy is relative to ferromagnetic bcc Fe, ferromagnetic fcc Co (lower in r²SCAN than its usual form) and α-rhombohedral B.", "Another structure of this formula, one from the Materials Project in space group Pmc2_1, lies 7 meV per atom above the crystal."]}, "run_times": {"relaxation_and_ground_state": ["The learned potential PET-OMat, first guess at the structure, which DFT may not use (8 atoms): 12 s on 4 vCPUs (AMD EPYC).", "r²SCAN single point (8 atoms, 144 k-points, spin-polarised): 71 s on 4 vCPUs (AMD EPYC).", "r²SCAN single point (8 atoms, 630 k-points, spin-polarised, light settings): 25 s on 16 vCPUs (AMD EPYC).", "r²SCAN relaxation, 4 runs (spin-polarised, 6 steps): from 13 s (8 atoms, 630 k-points) to 39 s (16 atoms, 320 k-points) on 16 vCPUs (AMD EPYC), summing to 91 s.", "r²SCAN single point, 9 runs (8 atoms, light settings): from 11 s (700 k-points) to 22 s (768 k-points, spin-polarised) on 4 vCPUs (AMD EPYC), summing to 2.8 min.", "r²SCAN single point, 20 runs (spin-polarised): from 11 s (8 atoms, 700 k-points, light settings) to 41 s (32 atoms, 176 k-points, light settings) on 16 vCPUs (AMD EPYC), summing to 6.0 min.", "r²SCAN single point with band energies (8 atoms, 1,584 k-points, bands at 540 k-points, spin-polarised): 27 s on 16 vCPUs (AMD EPYC).", "Together these used 2.5 vCPU-hours."]}}